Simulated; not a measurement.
{"formula": "Y5SnSe5", "space_group": "C2/m", "property": "relaxed structure and formation energy", "method": {"name": "r²SCAN+rVV10", "program": "dft"}, "notes": ["A learned potential took the relaxation's first steps, and DFT finished it. No distortion of lower symmetry was looked for, except any that an order of spins or orbitals brings, so the crystal may be unstable against one.", "The values with spin–orbit coupling rest on a further run, with no atom moved. All the others leave it out.", "The hull is built from a list of measured and predicted phases of these elements, in the same method. Most of those were relaxed by a learned potential and then loosely by DFT, which in a few left the potential's cell as it was.", "In our tests the cohesive energies of 22 transition metals missed by 0.4 eV per atom on average, and a compound carries its elements' errors in proportion.", "The states at the Fermi level are averaged over about 0.1 eV.", "A label such as Y1 counts that element's sites, in the structure's order.", "The formation energy is relative to hcp Y (ferromagnetic in r²SCAN+rVV10, unlike the real metal; the moments lower that metal by about 40 meV per Y atom), grey Sn and trigonal Se.", "Our list of phases has no other structure of this formula, so none was compared."], "values": {"formation_energy_eV_per_atom": -1.932, "energy_above_hull_meV_per_atom": 11, "cohesive_energy_eV_per_atom": 5.45, "band_gap_eV": 0.0, "states_at_fermi_level_per_eV_per_atom": 0.2, "unenhanced_sommerfeld_coefficient_mJ_per_K2_per_mol_of_atoms": 0.46, "density_g_per_cm3": 5.36, "volume_Å3_per_atom": 27.0, "magnetic_order": "none", "formation_energy_with_spin_orbit_eV_per_atom": -1.932, "band_gap_with_spin_orbit_eV": 0.0, "states_at_fermi_level_with_spin_orbit_per_eV_per_atom": 0.2, "dimensions_of_bonding": 3, "is_polar": false, "nearest_neighbours_Å": {"Y–Se": 2.84, "Y–Sn": 2.91}, "neighbours": {"Y1": "2 Sn at 2.91 Å and 4 Se at 2.93 Å", "Y2 and Y3": "5 Se at 2.84 to 2.94 Å and 1 Sn at 2.94 to 2.96 Å", "Sn": "6 Y (2 at 2.91, 2 at 2.94 and 2 at 2.96 Å) [octahedron]", "Se1": "4 Y (2 at 2.84 and 2 at 2.87 Å)", "Se2": "5 Y at 2.86 to 2.93 Å", "Se3": "5 Y (2 at 2.92, 2 at 2.93 and 1 at 2.94 Å)"}, "shortest_distances_of_other_pairs_Å": {"Y–Y": 3.99}, "lowest_mixture_of_other_formulas": [{"formula": "Y5Se6", "space_group": "C2/m", "share_of_atoms": 0.7, "formation_energy_eV_per_atom": -2.163, "structure_is_from": "Alexandria"}, {"formula": "Y3SnSe2", "space_group": "C2/c", "share_of_atoms": 0.218, "formation_energy_eV_per_atom": -1.709, "structure_is_from": "Alexandria"}, {"formula": "YSn2", "space_group": "Cmcm", "share_of_atoms": 0.082, "formation_energy_eV_per_atom": -0.69, "structure_is_from": "the Materials Project"}], "energy_above_that_mixture_meV_per_atom": 11}, "structure": {"cell": {"a": 13.015, "b": 5.829, "c": 8.25, "beta": 108.36}, "sites": [["Y", "2a", 0, 0, 0], ["Y", "4i", 0.3329, 0, 0.6595], ["Y", "4i", 0.3358, 0, 0.1769], ["Sn", "2b", 0, 0.5, 0], ["Se", "2d", 0, 0.5, 0.5], ["Se", "4i", 0.1671, 0, 0.3349], ["Se", "4i", 0.1709, 0, 0.8378]], "relaxed_in": "r²SCAN+rVV10", "before_relaxation": {"source": "a calculated one from the Alexandria database", "space_group": "C2/m", "cell": {"a": 13.088, "b": 5.872, "c": 8.298, "beta": 108.25}, "sites": [["Y", "2a", 0, 0, 0], ["Y", "4i", 0.3329, 0, 0.6592], ["Y", "4i", 0.3351, 0, 0.1773], ["Sn", "2b", 0, 0.5, 0], ["Se", "2d", 0, 0.5, 0.5], ["Se", "4i", 0.1663, 0, 0.3354], ["Se", "4i", 0.171, 0, 0.8382]]}}, "notes_on_the_results": {"notes": ["Through its 4 Se, Y1 shares edges with 2 Y, and corners with 12 Y (Y–Se–Y 90 to 179°). Through its 5 Se, Y2 shares edges with 5 Y, and corners with 9 Y (Y–Se–Y 91 to 180°). Through its 5 Se, Y3 shares edges with 6 Y, and corners with 7 Y (Y–Se–Y 90 to 180°). That count leaves out Sn.", "The relaxed crystal is itself among the listed phases, one from Alexandria.", "No lower state came from starting with parallel spins."], "on_the_method": {"known_error": "On compounds with a large volume per atom in our tests, it missed measured formation enthalpies by 0.06 eV per atom and volumes by 1.7% on average. Its competing phases and elements may have used any of our builds. Put on one zero, their energies agreed within 0.13 meV per atom in nine of ten, but about one magnetic run in fifty ended in another state."}}, "run_times": {"relaxation_and_ground_state": ["The learned potential PET-MAD, first guess at the structure, which DFT may not use (11 atoms): 14 s on 4 vCPUs (AMD EPYC).", "r²SCAN+rVV10 single point, 5 runs (11 atoms): from 12 s (36 k-points, spin-polarised) to 35 s (120 k-points, spin-polarised, light settings) on 4 vCPUs (Intel Xeon 6975P-C), summing to 2.0 min.", "r²SCAN+rVV10 relaxation (11 atoms, 162 k-points, 5 steps): 18 s on 16 vCPUs (AMD EPYC).", "r²SCAN+rVV10 single point with band energies (11 atoms, 180 k-points, bands at 252 k-points): 12 s on 16 vCPUs (AMD EPYC).", "r²SCAN+rVV10 single point with density of states (11 atoms, 75 k-points, 600-point k-mesh for the density of states): 20 s on 4 vCPUs (AMD EPYC 9R45).", "r²SCAN+rVV10+SOC single point with density of states (11 atoms, 75 k-points, 600-point k-mesh for the density of states): 48 s on 16 vCPUs (AMD EPYC).", "Together these used 31 vCPU-minutes."]}}